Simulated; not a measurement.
{"formula": "FrRb2I3", "space_group": "P-3m1", "property": "electric field gradients and quadrupole couplings", "method": {"name": "r²SCAN+rVV10", "program": "dft", "known_error": "In our tests on 74 crystals, 83 quadrupole couplings of various elements lay typically 10% from the measured ones, and within 25% four times in five, though small ones can be far off."}, "notes": ["The gradients are for atoms at rest. Vzz is the tensor's principal value of largest size. A coupling is the size of eQVzz/h, for the isotope's tabulated quadrupole moment Q (Stone, IAEA, INDC(NDS)-0833, 2021). A site's number counts its element's sites in the structure's order.", "Spin–orbit coupling is left out, which can move the gradients at and beside I. In our tests it moved some heavy elements' by next to nothing, and Bi's in Bi₂Se₃ by over half.", "We haven't compared a gradient at Fr with measurement, so the known error doesn't cover it.", "The remaining notes are on the crystal's structure and ground state.", "Nearly all the compounds of Fr from which the hull is built are copies of like elements' compounds, so a missing competing phase is likelier than usual.", "The gap of a halide in r²SCAN+rVV10 is typically 25 to 35% too narrow, by our tests.", "With spin–orbit coupling a gap in r²SCAN+rVV10 is usually too narrow, so it needn't be nearer the real one than the gap without."], "values": {"sites": {"Fr": {"Vzz_1e21_V_per_m2": -7.53, "asymmetry": 0.0}, "Rb": {"Vzz_1e21_V_per_m2": 0.51, "asymmetry": 0.0, "isotope": "87Rb", "quadrupole_coupling_size_MHz": 1.66, "highest_NQR_line_MHz": 0.828}, "I1": {"Vzz_1e21_V_per_m2": -1.29, "asymmetry": 0.0, "Vzz_axis": "along c", "isotope": "127I", "quadrupole_coupling_size_MHz": 21.4, "highest_NQR_line_MHz": 6.43}, "I2": {"Vzz_1e21_V_per_m2": 0.7, "asymmetry": 0.0, "Vzz_axis": "along c", "isotope": "127I", "quadrupole_coupling_size_MHz": 11.6, "highest_NQR_line_MHz": 3.49}}}, "structure": {"cell": {"a": 5.261, "c": 13.049}, "sites": [["Fr", "1a", 0, 0, 0], ["Rb", "2d", "1/3", "2/3", 0.3425], ["I", "1b", 0, 0, 0.5], ["I", "2d", "1/3", "2/3", 0.8146]], "relaxed_in": "r²SCAN+rVV10", "starting_structure": "a guess, made by putting other elements into another crystal's structure, with its cell estimated from like compounds, by learned potentials and a fit to DFT's volumes"}, "ground_state": {"method": "r²SCAN+rVV10", "program": "dft", "energy_above_hull_meV_per_atom": 21, "magnetic_order": "none"}, "notes_on_the_results": {"notes": ["By Löwdin's projections, I1's p orbital along the axis of Vzz holds 1.92 electrons, and the two across it 1.92 each on average; I2's p orbital along the axis of Vzz holds 1.92 electrons, and the two across it 1.92 each on average. These counts move charge from anions to cations, so they compare only between sites with like neighbours, and to about 0.03 electron. In our tests an imbalance of under 0.2 electron followed the gradient poorly."]}, "run_times": {"this_property": ["r²SCAN+rVV10 single point with electric field gradients (6 atoms, 144 k-points): 32 s on 4 vCPUs (Intel Xeon).", "r²SCAN+rVV10 single point (6 atoms, 144 k-points): 38 s on 4 vCPUs (Intel Xeon).", "Together these used 4.7 vCPU-minutes."]}}